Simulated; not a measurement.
{"material": "amorphous In₆₈Ga₂₁Zn₁₁ oxide", "family": "amorphous oxide semiconductors", "design": {"base": "In", "second": "Ga", "second_percent": 21, "third": "Zn", "third_percent": 11, "fourth": null, "fourth_percent": 0}, "nominal_atomic_percent": {"Ga": 8.59, "In": 27.81, "O": 59.1, "Zn": 4.5}, "method": "The learned potential PET-MAD-S 1.6 cooled 6 melts of about 100 atoms (starting temperature 3300 to 3700 K) at 73 to 220 K/ps, with its pressure corrected to DFT's, to 45% of their starting temperature, and then to 300 K in a few ps. r²SCAN+rVV10 then relaxed each glass's atoms and volume at 0 K. Springs kept the hot anions from pairing. So fast a quench leaves more disorder than a real glass has, and the composition may really crystallise or unmix. VASP then calculated the cells in r²SCAN+rVV10 at one k-point, without spin. A cell counts as relaxed if no force is over 0.15 eV/Å. A learned potential proposes how the ions follow a strain or a field, and directions in which it slides are pinned. That can leave one cell's modulus a fifth too high. The moduli are Voigt's averages, an upper bound. Neighbours are counted within 1.32 times the cation's usual distance to its three nearest anions, and their means are over the cations. The mean bond length averages each kind of bond's median. The formation energy is from the elements' crystals and molecules, whose runs had their own cutoff and k-meshes, with no correction. The electrons' responses are plain r²SCAN's. ε∞ is from our DFT code, by perturbation theory on a 3×3×3 mesh, with the cells as VASP had relaxed them. The ions' part of κ is VASP's, with Born charges from a finite field at one k-point. The spectrum is VASP's, of independent electrons on a 3×3×3 mesh, with the empty bands raised by HSE06's shift. Tauc's line is fitted where α is 30,000 to 200,000 per cm, and no gap is given where it ends well below the cells' lowest transitions. The index is at 633 nm, from our DFT code's ε∞, with that spectrum's dispersion.", "check_against_measurements": {"summary": "Against measurements on dense films and bulk glasses of oxides and oxynitrides, this method's mean error, and its root-mean-square error in a change, were: density 1% low and 5% (45 cases); Young's modulus 18% low and 21% (29 cases); index 1% high and 3% (34 cases); dielectric constant κ 3% low and 37% (76 cases); Tauc gap 13% low and 23% (31 cases, and 1 with no value). Over amorphous materials of all sorts, they were 1% high and 2% for 50 bond lengths, and 1% high and 13% for 53 coordination numbers. No formation energy or thermal conductivity was compared. Those cases had ε∞ from VASP's finite field at one k-point, so the index and κ with our DFT code's ε∞ haven't been compared with measurements.", "properties": {"density": {"bar": "met", "least_change_taken_as_resolved": "12%"}, "Young's modulus": {"bar": "missed, with an error in a change of 21% (23% among films), against a bar of 11% and 64% for predicting no change", "least_change_taken_as_resolved": "26%"}, "refractive index": {"bar": "missed, with an error in a change of 4.1% among films, against a bar of 3.5% and 19% for predicting no change", "least_change_taken_as_resolved": "7%"}, "dielectric constant κ": {"bar": "missed, with an error in a change of 37% (45% among films), against a bar of 15% and 90% for predicting no change", "least_change_taken_as_resolved": "57%"}, "mean bond length": {"bar": "missed, with an error in a change of 2.7% among films, against a bar of 2% and 22% for predicting no change", "least_change_taken_as_resolved": "4%"}, "mean coordination number": {"bar": "missed, with an error in a change of 13% (15% among films), against a bar of 10% and 69% for predicting no change", "least_change_taken_as_resolved": "17%"}}}, "density_g_per_cm3": {"mean": 6.517, "standard_error": 0.056, "cells": 6}, "youngs_modulus_gpa": {"mean": 107.877, "standard_error": 5.003, "cells": 6}, "refractive_index": {"mean": 2.15, "standard_error": 0.009, "cells": 4}, "static_dielectric_constant": {"mean": 15.388, "standard_error": 0.312, "cells": 4}, "mean_coordination": {"mean": 5.31, "standard_error": 0.035, "cells": 6}, "mean_bond_length_angstrom": {"mean": 2.1, "standard_error": 0.005, "cells": 6}, "formation_energy_ev_per_atom": {"mean": -1.805, "standard_error": 0.004, "cells": 6}, "reuss_lower_bound_on_youngs_modulus_gpa": 99.405, "neighbours": {"Ga": {"O": {"number": 4.51, "median_distance_angstrom": 1.887}}, "In": {"O": {"number": 5.671, "median_distance_angstrom": 2.162}}, "O": {"Ga": {"number": 0.65, "median_distance_angstrom": 1.887}, "In": {"number": 2.675, "median_distance_angstrom": 2.162}, "Zn": {"number": 0.35, "median_distance_angstrom": 2.02}}, "Zn": {"O": {"number": 4.593, "median_distance_angstrom": 2.02}}}, "notes_on_the_results": {"remarks": ["1 of the 6 melts showed Bragg peaks at first, and ended amorphous only when cooled again, faster.", "HSE06's highest filled and lowest empty levels at Γ, which may be a defect's, lie 2.09, 2.32, 2.13, 2.26 eV apart in the cells. It puts the six levels on each side of the gap 1.12 eV further apart, on average, than r²SCAN does.", "No Tauc gap is given, since the fitted line ends below the cells' lowest transitions.", "The cells' own indices are 2.159, 2.153, 2.122, 2.164, and those cells' mean density is 6.480 g/cm³."]}, "run_times": ["r²SCAN response to a field in our DFT code, 4 runs (98 to 100 atoms): 26 to 33 s each on one H100."]}